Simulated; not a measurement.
{"formula": "C", "space_group": "P6_3/mmc", "property": "electron–phonon coupling and superconductivity", "method": {"name": "An attempt at harmonic phonons and their coupling to the electrons by linear response in r²SCAN, without spin–orbit coupling, and then at the isotropic Eliashberg equations, with an assumed μ* of 0.13, the conventional value (arXiv:cond-mat/9604124), which we take at the phonons' root mean square energy", "program": "dft", "known_error": "In our tests on 39 superconductors it gave 0.3 to 5.5 times the measured transition temperature, and typically 1.3 times, on 20 its λ was typically 1.5 times the value inferred from experiment, and a few metals that hardly superconduct, or don't, got transitions of up to 12 K. Those runs had passed the checks that this one failed."}, "notes": ["The second relaxation and the linear response have no dispersion forces."], "caution": "Some of these results are doubtful; see the notes after them.", "values": {"electron_phonon_coupling_lambda": null, "superconducting_temperature_K": null}, "structure": {"cell": {"a": 2.455, "c": 6.679}, "sites": [["C", "2b", 0, 0, 0.25], ["C", "2c", "1/3", "2/3", 0.25]], "relaxed_in": "r²SCAN+rVV10", "starting_structure": "a measured one from the Crystallography Open Database"}, "measured": ["The measured Sommerfeld coefficient is 0.0138 mJ/K² per mole of formula units, below 1.2 K, from the heat capacity, on natural Madagascar graphite (quoted by Pérez-Castañeda et al., arXiv:1302.5664, 2013).", "A measured coefficient includes the enhancement of the electrons' mass by phonons and by spin fluctuations."], "ground_state": {"method": "r²SCAN+rVV10", "program": "dft", "energy_above_hull_meV_per_atom": 0, "magnetic_order": "none"}, "notes_on_the_results": {"notes": ["No value is given. It is a semimetal or a poor metal, with a plasma energy of 0.5 eV in r²SCAN, whose few carriers depend too much on the functional and the mesh.", "λ isn't converged: on half as many points along each axis of the mesh for the Fermi surface, it differs by 139%. The run's numbers follow all the same. They may be far off.", "The DFT code relaxed the crystal again in r²SCAN, where its volume is 5.7% larger and its cell's proportions change by 6%. Linear response gave its harmonic phonons and their coupling to the electrons, on a mesh that stands for a supercell 14 Å wide. The electrons' smearing of 0.4 eV, with which the phonons were calculated, can hide a weak charge-density wave.", "Coupling: λ = 0.07, with 0.00 states per eV per atom at r²SCAN's Fermi level. The phonons that couple have a logarithmic mean of 2.1 meV and a root mean square of 41.5 meV, so λ⟨ω²⟩ = 114 meV². That product goes inversely as the mass of the atoms that move, so it compares the strength of scattering only between crystals of like masses. The highest phonon is 203.2 meV.", "Phonons under 3.5 meV give half of λ. Phonons this soft may be real, or too soft. In our test, r²SCAN gave Cd such phonons, and over twice its measured λ. By wavevector, under 1% of the zone gives half. The three lowest of the 12 branches give 75%.", "Transition: the isotropic Eliashberg equations give none down to 0.1 K with an assumed repulsion of μ* = 0.13, or even 0.10.", "The coupling makes the electrons 1 + λ = 1.07 times as heavy, and with that their heat capacity over the temperature is γ = 0.01 mJ/(mol K²) per formula unit. The bands alone give a plasma energy of E = 0.5 eV and a Fermi speed of v = 0.41 × 10⁶ m/s, in the mean over directions. With no isotropic transition, no gap, penetration depth or coherence length is given.", "With an eighth of the points on the mesh for the Fermi surface, λ comes out 139% higher. That is usually mostly the coarser mesh's own error, and no error bar. The density of states on the mesh for the Fermi surface is 294% above the converged one, so λ is probably about as much too high. A narrower mesh of phonons, which stands for a supercell 12 Å wide, gave no numbers.", "The remaining notes are on the crystal's structure and ground state.", "The ground state's bands, in r²SCAN+rVV10, touch or overlap only slightly, and that functional can close a real gap."]}, "run_times": {"this_property": ["r²SCAN single point (4 atoms, 324 k-points): 1 s on 4 vCPUs (AMD EPYC).", "r²SCAN relaxation (4 atoms, 1,350 k-points, 8 steps): 21 s on 4 vCPUs (AMD EPYC).", "r²SCAN relaxation (4 atoms, 7,290 k-points, 4 steps): 7 s on 16 vCPUs (AMD EPYC).", "r²SCAN DFPT electron–phonon coupling with its ground state, Boltzmann resistivity and Eliashberg equations, stopped by an error (4 atoms, 1,350 k-points, 50-point q-mesh): 16 min on 16 vCPUs (Intel Xeon).", "r²SCAN DFPT electron–phonon coupling with its ground state, Boltzmann resistivity and Eliashberg equations (4 atoms, 1,944 k-points, 72-point q-mesh, 36,864-point fine k- and q-mesh): 13 min on 16 vCPUs (AMD EPYC).", "Together these used 7.8 vCPU-hours."]}}